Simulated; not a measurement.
{"step": "Al(Me-amd)(CH3)2* → Al(CH3)2* + Me-amd*", "abbreviations": {"Me-amd": "N,N'-dimethylacetamidinate, C4H9N2"}, "face": "IrAl(110)", "about": "Part of a network of reactions for the thermal atomic layer deposition of IrAl on itself. The slab was cut from the crystal at rev-vdW-DF2's lattice (a = 3.006 Å), and is 6.5 Å thick, with its lowest 50% of atoms held and Al and Ir outermost. In rev-vdW-DF2 it had the lowest surface energy, by only 1 to 3%, of 8 endings of 5 low-index faces that aren't polar, each in its smallest cell, at chemical potentials midway between those of the film's equilibria with its two neighbouring solids. In rev-vdW-DF2's tests of this slab with Cl, CO and an adatom, a finer k-mesh than the energies' moved an energy of adsorption by up to 0.04 eV (2.2%), a wider cell (where the site was the same) by 0.02 eV (1.0%), and more held layers by 0.08 eV (4.1%), where the percentages are of those energies' mean size.", "method": "Plane-wave PAW DFT in our DFT code. rev-vdW-DF2 made the structures and vibrations, from starts that learned potentials proposed, and r²SCAN+rVV10, optB88-vdW and RPBE are single points on those structures. optB88-vdW is close kin to rev-vdW-DF2, so their agreement shows little, and RPBE has no dispersion, so it binds large fragments too weakly. A star marks what is adsorbed. Each fragment is alone in its cell on a clean face, where a film that grows is crowded and rough. Energies are electronic, with no zero-point energy unless they say so. The slab is Al32Ir32, with its lowest 32 atoms held, in a cell of 1.02 nm² by 25 Å, with a dipole correction. Its k-mesh is 2×2 shifted for structures and 3×3 for energies, which are extrapolated from a Gaussian smearing of 0.2 eV. Each energy had a search for lower electronic states. rev-vdW-DF2's also tested for a magnet, and the other methods have spin only where it found one. Wavenumbers are with the slab held still, so by the reduced mass the stretch of a bond to one of its atoms is too low, by up to about half where that atom is much the lighter. Reactants and products are each at their lowest found, and apart, from runs that aren't among those timed here. Free molecules and solids were relaxed in rev-vdW-DF2 too, in cells and meshes of their own, and each method has one cutoff for them and the slab. Atoms count as bonded within 1.22 times the sum of their covalent radii plus 0.1 Å, and hollows of different stacking aren't told apart.", "search": "The learned potential PET-MAD began 32 scans, and refined the lowest, which it also tried at 24 other places. Another learned potential climbed from 32 copies of the lowest tops. DFT tried 3 of the lowest paths, and a lower one may exist. Moves between sites and conformers are taken to be faster than the step. One calculator jumped between all these structures, which is the likely cause of any warning on its trajectory's energy.", "known_errors": ["Against 15 barriers of small molecules on Ru, Rh, Ir and NiAl, derived from measurements (three are those of functionals that match molecular beams, one of them RPBE), the mean absolute error was 0.41 eV (46% of the mean size) in rev-vdW-DF2, 0.50 (55%) in r²SCAN+rVV10, 0.35 (39%) in optB88-vdW and 0.16 (18%) in RPBE. On average rev-vdW-DF2 put the 7 from the gas 0.56 eV (77%) too low, the 5 splittings on the surface 0.29 eV (31%) too low and the 3 recombinations 0.28 eV (22%) too high. In rev-vdW-DF2, 29 differences between them of over 0.2 eV (0.87 on average) were 58% off, and 86% had the right sign. So rev-vdW-DF2 missed our pass mark (0.2 eV and 25%, with differences under 50% off and 85% right in sign). RPBE met it. Trends between faces are barely tested. No measured case had a halogen, a precursor or a large ligand, or was on Mo or a silicide.", "In all 26 whole reactions that were checked against tabulated enthalpies (of metal halides, carbonyls and RuO₄), all four methods put the way from the gaseous precursor to the film too far uphill, by a mean 1.6 to 1.9 eV a molecule (47% to 57% of the mean size). Their spread doesn't show this error, and how it's shared among the steps is unknown.", "A random 162 steps were searched again on PET-MAD alone, about three times as hard and from another seed. In rev-vdW-DF2 its top was over 0.1 eV lower (about 14% of a typical barrier) in 24, and that much higher in 11. Only 10 of the lower ones were converged saddles that lead to the products, and those were at most 0.5 eV lower.", "As a test of the program alone, VASP made r²SCAN+rVV10 single points on the same structures for 1099 steps of smaller fragments without spin. Its barriers differed from our DFT code's by a mean 0.004 eV (0.6% of their mean size), and by at most 0.03."], "outcome": "The top is a saddle that was converged on DFT's forces, with a negative curvature along its mode. DFT relaxations from its two sides gave the structures before and after it. Those could stop at 0.05 eV/Å, so either may be a shelf and no true minimum.", "top_above_the_reactants_eV": {"rev-vdW-DF2": 0.17, "r²SCAN+rVV10": 0.15, "optB88-vdW": 0.17, "RPBE": 0.19, "range": "0.04 eV, 24% of their mean size (0.02 eV without RPBE)"}, "top_above_the_free_molecule_eV": {"rev-vdW-DF2": -1.81, "r²SCAN+rVV10": -2.1, "optB88-vdW": -1.83, "RPBE": 0.03, "range": "2.13 eV, 148% of their mean size (0.29 eV without RPBE)", "signs": "too near zero to tell"}, "reaction_energy_eV": {"rev-vdW-DF2": -0.05, "r²SCAN+rVV10": -0.22, "optB88-vdW": 0.16, "RPBE": -0.15, "range": "0.38 eV, 262% of their mean size (0.38 eV without RPBE)", "signs": "differ"}, "rates": {"about": "By transition-state theory, at kT/h over the highest in free energy of the top and the two sides, with no tunnelling, diffusion or count of equivalent paths. Where two fragments meet, a constant is per site, and is to be multiplied by both coverages. The adsorbate's atoms vibrate harmonically on a rigid slab, with imaginary modes and those under 50 cm⁻¹ raised to that, which understates the entropy of what is loosely bound.", "°C": [200, 300, 400], "forward": {"rev-vdW-DF2_zero_point_change_to_the_top_eV": -0.06, "rev-vdW-DF2_prefactor_over_the_top_at_300_°C_per_s": "3.0e+13", "log10_rate_constant_per_s": {"rev-vdW-DF2": [12.2, 12.5, 12.7], "r²SCAN+rVV10": [12.5, 12.7, 12.9], "optB88-vdW": [12.2, 12.5, 12.7], "RPBE": [12.0, 12.3, 12.5], "range": [0.5, 0.4, 0.4], "range_without_RPBE": [0.3, 0.2, 0.2]}}, "backward": {"rev-vdW-DF2_zero_point_change_to_the_top_eV": -0.05, "rev-vdW-DF2_prefactor_over_the_top_at_300_°C_per_s": "4.5e+12", "log10_rate_constant_per_s": {"rev-vdW-DF2": [10.7, 11.1, 11.4], "r²SCAN+rVV10": [9.3, 9.9, 10.3], "optB88-vdW": [13.0, 13.0, 13.0], "RPBE": [9.5, 10.1, 10.5], "range": [3.7, 3.1, 2.7], "range_without_RPBE": [3.7, 3.1, 2.7]}}, "from_the_gas": {"about": "Of an ideal gas that is trapped at every collision, and then either leaves or takes this step, on 15 sites a nm².", "collisions_per_site_and_s_at_10_Pa": [6800.0, 6200.0, 5700.0], "log10_chance_per_collision": {"rev-vdW-DF2": [0.0, 0.0, 0.0], "r²SCAN+rVV10": [0.0, 0.0, 0.0], "optB88-vdW": [0.0, 0.0, 0.0], "RPBE": [-8.4, -8.2, -8.0], "range": [8.4, 8.2, 8.0], "range_without_RPBE": [0.0, 0.0, 0.0]}}}, "in_rev-vdW-DF2": {"apart": {"Al(Me-amd)(CH3)2*": "Al to 2 Al and 2 Ir; C to 1 Ir; N to 1 Al (×2)", "Al(CH3)2*": "Al to 2 Al and 2 Ir; C to 1 Ir", "Me-amd*": "N to 1 Ir (×2)"}, "along_the_path": {"before": {"eV_against_the_top_on_the_structures_mesh": -0.18, "parting_Al1–N20_Å": 2.22, "bonded": "Al to 2 Al and 1 Ir; N to 1 Ir; N to 1 Al"}, "top": {"eV_against_the_top_on_the_structures_mesh": 0.0, "parting_Al1–N20_Å": 3.52, "bonded": "Al to 1 Ir; N to 1 Ir; N to 1 Al"}, "after": {"eV_against_the_top_on_the_structures_mesh": -0.04, "parting_Al1–N20_Å": 3.82, "bonded": "Al to 1 Ir; N to 1 Ir; N to 1 Al and 1 Ir"}}, "at_the_top": {"bonds_to_the_slab_Å": {"Al1–Ir(s)": [2.45], "N14–Ir(s)": [2.11], "N20–Al(s)": [2.01]}, "own_bonds_Å": {"Al1–C2": 1.99, "Al1–C6": 1.99, "C10–N14": 1.46, "N14–C15": 1.32, "C15–C16": 1.51, "C15–N20": 1.37, "N20–C21": 1.47}, "bader_charge_e": 0.04, "bader_charges_e": {"Al1": 2.12, "C2": -0.7, "C6": -0.71, "C10": 0.31, "N14": -1.09, "C15": 0.99, "C16": 0.02, "N20": -1.28, "C21": 0.29}, "work_function_eV": {"clean": 5.22, "with_it": 4.04}, "d_band_centre_of_the_bonded_atoms_when_clean_eV": -1.69, "largest_move_of_a_slab_atom_Å": 0.15, "wavenumbers_cm-1": "17i 31 42 63 81 98 110 116 132 143 150 167 173 199 206 239 257 267 294 328 386 460 521 527 555 559 592 615 632 638 704 806 955 1004 1021 1081 1092 1102 1126 1137 1157 1165 1317 1353 1376 1387 1389 1395 1399 1402 1411 1422 1429 1443 1454 1466 1520 2883 2895 2901 2904 2939 2951 2953 2968 2968 2982 2985 2995 3004 3027 3066", "structure_Å": "Al1 0.00 0.00 2.29; C2 1.61 0.39 3.38; H3 2.57 0.12 2.90; H4 1.65 1.48 3.54; H5 1.58 -0.09 4.38; C6 -1.62 -0.39 3.37; H7 -2.09 -1.34 3.04; H8 -2.39 0.39 3.22; H9 -1.42 -0.46 4.45; C10 4.48 -1.98 2.74; H11 4.88 -1.08 2.24; H12 5.29 -2.73 2.78; H13 4.20 -1.69 3.76; N14 3.34 -2.47 1.96; C15 2.33 -3.04 2.58; C16 2.44 -3.42 4.04; H17 3.48 -3.57 4.34; H18 1.89 -4.35 4.23; H19 2.01 -2.64 4.69; N20 1.17 -3.29 1.91; C21 0.05 -3.79 2.72; H22 0.17 -4.85 3.01; H23 -0.88 -3.69 2.13; H24 -0.10 -3.18 3.63; Ir(s) 0.00 0.04 -0.16; Ir(s) 3.48 -2.42 -0.14; Al(s) 0.83 -2.39 0.15"}}, "notes": ["No barrier was sought between the gas and its adsorbed state."], "run_times": ["a search for a fragment's poses with the learned potential PET-MAD (88 atoms): 625 s on 16 vCPUs (AMD EPYC).", "a search for a step's saddles with the learned potential PET-MAD (88 atoms): 1,530 s on 16 vCPUs (Intel Xeon).", "rev-vdW-DF2 search for a saddle and its ends in our DFT code, with the learned potential PET-MAD choosing the steps (88 atoms): 1,371 s on 16 vCPUs (Intel Xeon).", "rev-vdW-DF2 relaxation of a slab in our DFT code (64 atoms): 18 s on 16 vCPUs (AMD EPYC).", "rev-vdW-DF2 single point on a slab in our DFT code, with a search for lower electronic states, 3 runs (64 to 88 atoms): 13 to 467 s each on 16 vCPUs (AMD EPYC, Intel Xeon).", "r²SCAN+rVV10 single point on a slab in our DFT code, with a search for lower electronic states, 2 runs (64 to 88 atoms): 79 to 327 s each on 16 vCPUs (AMD EPYC, Intel Xeon).", "optB88-vdW single point on a slab in our DFT code, with a search for lower electronic states, 2 runs (64 to 88 atoms): 30 to 53 s each on 16 vCPUs (AMD EPYC).", "RPBE single point on a slab in our DFT code, with a search for lower electronic states, 2 runs (64 to 88 atoms): 19 to 45 s each on 16 vCPUs (AMD EPYC, Intel Xeon).", "searches for saddles and their ends with a learned potential, and not DFT (88 atoms): 10 s on one shared H100.", "rev-vdW-DF2 force constants of an adsorbate by finite differences in our DFT code, 4 runs (88 atoms): 596 to 2,051 s each on 16 vCPUs (Intel Xeon)."]}